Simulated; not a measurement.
{"formula": "AgRu(PO4)2", "space_group": "C2/m", "property": "lattice thermal conductivity", "of": {"temperature_K": 600}, "method": {"name": "the phonons' Boltzmann equation with three-phonon, four-phonon and isotope scattering but none by electrons or spins, and wave-like tunnelling between branches, on forces from r²SCAN", "program": "The DFT code, phono3py 4.13 and FourPhonon 1.3, with our own scripts for the force constants", "known_error": "In our test on six metals, against the lattice's part in published calculations that have the electrons' scattering, three came within 15% and three were about 2 to 4 times too high, and four carbides and nitrides that we checked for their high values were 4 to 9 times too high."}, "notes": ["The crystal is taken as perfectly ordered, and any mixing of its elements on one kind of site, as in a solid solution, would usually lower the conductivity, and greatly if their masses differ widely.", "The conductivity is a mean over directions, for the perfect lattice as it is at 0 K, whether or not that survives to this temperature.", "The force constants were fitted to the forces in 58 randomly displaced supercells, without the long-range forces of Born charges, which need a gap.", "In r²SCAN the crystal has no gap, or one of under 0.1 eV. Heat that electrons carry, which is most of a good metal's, is left out, and so is their scattering of phonons. In our test, InAs, InSb and black phosphorus, whose calculated gaps are under 0.1 eV, came within 13% of their measured conductivities. Cu, TiC and θ-TaN came within 15% of the lattice's part in published calculations that have that scattering, but W was 4 times as high. Al was about 2 to 3.5 times as high as published even without it. TiN, HfN, TaC and NbC, which were checked for their high values, were 4 to 9 times as high as published lattice parts.", "The strongest bonds set the cubic forces' share, which says little of a loosely held atom.", "The carriers' medians are weighted by the heat that each mode carries, and that of the free path needn't be the product of the other two. These medians follow whichever modes still carry the heat, so more scattering can raise them.", "The carriers' speed along a direction is only its part that way, and the figures that name no direction are of the mean.", "Branches are counted from the lowest at each wavevector.", "The phonons' mesh has 630 wavevectors, and a listed mode's share of the heat is that of all its equivalent wavevectors together. The modes nearest Γ also stand for the longer waves that the mesh misses, so their shares, and those of the lowest frequencies, depend on the mesh. The four-phonon rates are sampled at random, so the lifetime and share of a mode that is scattered mostly that way can be far off.", "Tunnelling between branches is in the conductivity, and is left out of the shares of the heat and of the medians.", "An element's sites are numbered in the order in which the structure lists them.", "The heat capacity and the diffusivity too are the vibrations' alone.", "The supercells' electrons are smeared by 0.2 eV, which weakens any anomaly that comes from the Fermi surface.", "Wavevectors q are in the reciprocal axes of the conventional cell.", "The remaining notes are on the crystal's structure and ground state.", "Without a U, r²SCAN can turn an insulating oxide or halide with moments into a metal.", "r²SCAN can give a metal moments that are too large, or that the real one lacks, and can choose the wrong order."], "caution": "Some of these results are doubtful; see the notes after them.", "structure": {"cell": {"a": 8.027, "b": 5.21, "c": 7.206, "beta": 93.24}, "sites": [["Ag", "2a", 0, 0, 0], ["Ru", "2c", 0, 0, 0.5], ["P", "4i", 0.3445, 0, 0.2825], ["O", "4i", 0.2331, 0, 0.4507], ["O", "4i", 0.2575, 0, 0.0941], ["O", "8j", 0.0403, 0.2583, 0.6966]], "relaxed_in": "r²SCAN", "starting_structure": "a calculated one, made by putting other elements into a structure from the Materials Project or the Crystallography Open Database and relaxing it with the learned potential PET-OMat"}, "values": {"conductivity_W_per_m_K": 1.7, "conductivity_by_axis_W_per_m_K": {"a": 1.5, "b": 2.4, "c": 1.1}, "principal_conductivities_W_per_m_K": [0.83, 1.8, 2.4], "isotopically_pure_conductivity_W_per_m_K": 1.7, "conductivity_in_100_nm_grains_W_per_m_K": 1.6, "conductivity_by_axis_within_one_100_nm_grain_W_per_m_K": {"a": 1.4, "b": 2.2, "c": 1.0}, "frequency_below_which_heat_is_carried_in_100_nm_grains_cm-1": {"50%": 111, "90%": 351}, "percent_of_heat_by_the_lowest_three_branches_in_100_nm_grains": 38, "lattice_thermal_diffusivity_mm2_per_s": 0.57, "isochoric_heat_capacity_MJ_per_m3_K": 2.89, "heat_carriers": {"median_free_path_nm": 2.0, "median_speed_km_per_s": 2.6, "median_lifetime_ps": 0.73, "percent_of_heat_capacity_that_carries_half_the_heat": 3.3}, "heat_carriers_along_the_best_direction": {"median_speed_km_per_s": 2.5, "median_lifetime_ps": 0.6, "percent_of_heat_capacity_that_carries_half_the_heat": 2.0}, "heat_carriers_along_the_worst_direction": {"median_speed_km_per_s": 1.3, "median_lifetime_ps": 1.1, "percent_of_heat_capacity_that_carries_half_the_heat": 1.2}, "frequency_below_which_heat_is_carried_cm-1": {"50%": 99, "90%": 306}, "percent_of_heat_by_frequency_cm-1": {"0 to 50": 26, "50 to 100": 24, "100 to 150": 17, "150 to 200": 10, "200 to 250": 8, "250 to 300": 5, "300 to 350": 1, "350 to 400": 2, "400 to 450": 2, "450 to 500": 1, "over 500": 4}, "percent_of_heat_by_branch": {"1": 10, "2": 18, "3": 13, "4": 9, "5": 9, "6": 7, "7 to 36": 34}, "modes_that_carry_the_most_heat": [{"branch": 2, "at": "q = (0, 1/9, 0)", "equivalent_wavevectors": 2, "frequency_cm-1": 26, "speed_km_per_s": 3.7, "lifetime_ps": 17, "percent_of_heat": 3.3}, {"branch": 3, "at": "q = (0, 0, 1/7)", "equivalent_wavevectors": 2, "frequency_cm-1": 29, "speed_km_per_s": 5.4, "lifetime_ps": 6.4, "percent_of_heat": 2.4}, {"branch": 2, "at": "q = (1/5, 0, 0)", "equivalent_wavevectors": 2, "frequency_cm-1": 26, "speed_km_per_s": 3.0, "lifetime_ps": 14, "percent_of_heat": 2.2}, {"branch": 2, "at": "q = (0, 1/9, 1/7)", "equivalent_wavevectors": 4, "frequency_cm-1": 30, "speed_km_per_s": 2.9, "lifetime_ps": 8.3, "percent_of_heat": 1.7}, {"branch": 4, "at": "q = (1/5, 1/9, 0)", "equivalent_wavevectors": 4, "frequency_cm-1": 76, "speed_km_per_s": 6.1, "lifetime_ps": 1.6, "percent_of_heat": 1.6}, {"branch": 2, "at": "q = (1/5, 1/9, 0)", "equivalent_wavevectors": 4, "frequency_cm-1": 36, "speed_km_per_s": 2.5, "lifetime_ps": 8.6, "percent_of_heat": 1.4}, {"branch": 1, "at": "q = (1/5, 0, 0)", "equivalent_wavevectors": 2, "frequency_cm-1": 24, "speed_km_per_s": 2.5, "lifetime_ps": 9.8, "percent_of_heat": 1.1}, {"branch": 1, "at": "q = (0, 1/9, 0)", "equivalent_wavevectors": 2, "frequency_cm-1": 14, "speed_km_per_s": 2.9, "lifetime_ps": 8.8, "percent_of_heat": 1.0}], "heat_capacity_weighted_anharmonic_linewidth_percent_of_frequency": 6.6, "that_linewidth_without_four_phonon_scattering_percent": 3.9, "cubic_forces_at_classical_thermal_displacements_percent_of_harmonic": 20, "four_phonon_percent_of_heat_carrying_phonons_scattering": 35, "tunnelling_percent_of_conductivity": 32}, "ground_state": {"method": "r²SCAN", "program": "dft", "energy_above_hull_meV_per_atom": 11, "magnetic_order": "antiferromagnetic"}, "notes_on_the_results": {"notes": ["The direction of the lowest principal value lies 30° from c.", "The forces are those of the antiferromagnetic state that was calculated, at 0 K. Its spins then have less symmetry than the crystal, so the fit averages the force constants over their domains, and misses the harmonic forces by 1.5%. Heat that the spins carry is left out, and so is their scattering of phonons. That scattering would lower the lattice's part, above all where the spins are disordered.", "The conductivity would be 57% higher without four-phonon scattering, and 2% lower in the relaxation-time approximation.", "Our own correction for the longest sound waves, which phono3py's mesh samples poorly, gives 6% of the conductivity.", "The grains' walls are taken to scatter every phonon. The conductivity in grains includes 0.53 W/(m K) of tunnelling, which was calculated again with the walls' scattering added to the modes' widths. The values by axis within one grain include tunnelling.", "Tunnelling isn't calculated again for the mean values without four-phonon scattering and with one isotope of each element, but is held at 0.53 W/(m K).", "By the fitted force constants, the lowest optical mode at Γ is 52 cm⁻¹, moving the atoms mostly along b, with 73% of its kinetic energy on Ag, 12% on O and 11% on Ru; and the lowest mode of the waves that double the cell, at the zone-boundary point q = (1, 0, 0), is 26 cm⁻¹, with 98% of its kinetic energy on O (70% on O3 and 21% on O2). Under 40 cm⁻¹ the fit can be off by tens of cm⁻¹, and can hide a weak instability. A mode can be low because its atoms are heavy, so these shares needn't show which atom is held most loosely.", "At 600 K its phonons are strongly damped. Heat then also shifts their frequencies, which is left out, and can change the value by a third or more.", "A separate calculation of its harmonic spectrum, by frozen waves, found no imaginary mode at its own wavevectors.", "The remaining notes are on the crystal's structure and ground state.", "The ground state leaves out spin–orbit coupling, which is strong on Ru, and can change or remove the moments, and with them the order and any gap."]}, "run_times": {"this_property": ["Drawing of randomly displaced supercells: 2 s on 4 vCPUs (AMD EPYC).", "r²SCAN single point, 62 runs (spin-polarised): from 39 s (72 atoms, 18 k-points) to 5.6 min (120 atoms, 40 k-points) on 16 vCPUs (AMD EPYC), summing to 1.9 h.", "phono3py and FourPhonon, phonon Boltzmann transport with three-phonon scattering and randomly sampled four-phonon processes, after a fit of force constants to given forces (12 atoms, 630 three-phonon q-points): 5.8 min on 16 vCPUs (Intel Xeon).", "Together these used 32 vCPU-hours."]}}